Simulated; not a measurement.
{"formula": "PrMg12", "space_group": "I4/mmm", "property": "Bader charges", "method": {"name": "r²SCAN, with Bader's analysis of the density", "program": "our DFT code", "known_error": "In our tests on ten compounds of lanthanides with 4f in the core, our DFT code's charge on the lanthanide was 0.03 to 0.08 e higher than VASP's, and no other element's differed by more."}, "notes": ["Sites are numbered by element in the order of the structure's list, and are given only where an element's atoms differ by 0.05 e or more.", "A Bader charge is not an oxidation state: in a salt it's usually smaller, and in an alloy it also counts how the atoms share the space.", "Our own script averages the atoms' charges, and gives any maximum of the density on a bond between two like atoms of a non-metal or metalloid to those atoms.", "Electrons between the atoms, as in an electride, count as an atom's unless the density has a maximum there.", "The remaining notes are on the crystal's structure and ground state.", "Pr is calculated as trivalent, with its 4f electrons held in the core, so their moment and levels are left out. Its PAW file is pslibrary's, regenerated with an added f projector that was set by agreement with VASP."], "structure": {"cell": {"a": 10.28, "c": 5.896}, "sites": [["Pr", "2a", 0, 0, 0], ["Mg", "8f", 0.25, 0.25, 0.25], ["Mg", "8i", 0.352, 0, 0], ["Mg", "8j", 0.2867, 0.5, 0]], "relaxed_in": "r²SCAN", "starting_structure": "a measured one from the Crystallography Open Database"}, "values": {"mean_charges_e": {"Pr": 1.11, "Mg": 0.61}, "charges_of_unlike_sites_e": {"Mg1": 0.74, "Mg2": 0.47, "Mg3": 0.62}, "mean_basin_volumes_Å3": {"Pr": 29.2, "Mg": 16.7}, "electrons_outside_the_atoms_per_formula_unit": 8.43}, "ground_state": {"method": "r²SCAN", "program": "our DFT code", "energy_above_hull_meV_per_atom": 0, "magnetic_order_without_4f_moments": "none"}, "notes_on_the_results": {"notes": ["The density has maxima away from the nuclei, whose 8.43 electrons per formula unit belong to no atom.", "The basins leave out 26% of the cell, where the density is under 0.001 electrons per bohr³ or belongs to no atom."]}, "run_times": {"this_property": ["Our DFT code, r²SCAN single point with Bader charges (13 atoms, 320 k-points): 76 s on 4 vCPUs (AMD EPYC)."]}}